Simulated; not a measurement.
{"formula": "Na3Sr2EuBiSb2", "space_group": "Amm2", "property": "orbital make-up of the electronic states", "method": {"name": "r²SCAN+rVV10, with Löwdin's projections of the states", "program": "our DFT code", "known_error": "In our tests on 61 crystals, our DFT code and VASP agreed within 0.05 eV on a centre and 1 point on a share nine times in ten, but another choice of orbitals often changes a share by 10 to 60% of itself, and typically moves a centre by 0.1 eV, or by 0.3 for an early metal's d and 0.7 for a metal's p."}, "notes": ["Our DFT code projects the states on free atoms' orbitals, made orthogonal by Löwdin's method, and our own script averages over energy, so counts and shares are approximate.", "A shell's centre is the mean energy of the middle 80% of its filled states, over all its element's atoms, and its marks are the means around their 10% and 90% points. Its count includes its share of the bonds, so a formally empty shell has one too.", "Energies are from the valence-band top, and states are counted down to −12 eV, or −17 for Eu 5d, Bi 6s, Bi 6p, Sb 5s and Sb 5p. A shell may have gaps between its marks, so its centre is a mean and needn't be a level. Weight in a distant band can pull a mark far out, and the centre too.", "The shares of the highest filled and the lowest empty state are means over any states that are degenerate with them. Those within 0.3 eV can differ, since a flatter band nearby can outweigh that state.", "The rest of the states lies in shells that aren't named, such as most elements' outer s, or in no orbital, as between the atoms. Most metals' empty p shells aren't projected on, so their neighbours' counts and shares take in part of that weight.", "The empty d shell of Sr is projected on for the shares, and not for the counts.", "The d shells of Sr and Eu are wide enough to take in part of the neighbours' states, so their weight in the filled states can be too high.", "These states are calculated without spin–orbit coupling, which would split Bi 6p, Eu 4f and Sb 5p, and could mix or swap the make-up of the band edges.", "The remaining notes are on the crystal's structure and ground state.", "r²SCAN can make the volume of a compound of divalent Eu 5% too small.", "r²SCAN puts europium's filled 4f states too high, so the real gap may be much wider than r²SCAN's.", "The ground state's two gaps alone don't show whether spin–orbit coupling has inverted the bands.", "With spin–orbit coupling a gap in r²SCAN+rVV10 is usually too narrow, unless the bands are inverted, so it needn't be nearer the real one than the gap without.", "r²SCAN+rVV10 can choose the wrong magnetic order, or give one to a crystal that really has none."], "caution": "The crystal's structure or ground state is in some doubt; see the notes after the results.", "values": {"filled_shells": {"Eu 5d": {"electrons_per_atom": 1.4, "centre_eV": null, "lower_mark_eV": null, "upper_mark_eV": -1.4}, "Eu 4f": {"electrons_per_atom": 7.0, "centre_eV": -0.14, "lower_mark_eV": -0.2, "upper_mark_eV": -0.1}, "Bi 6s": {"electrons_per_atom": 1.7, "centre_eV": -10.65, "lower_mark_eV": -10.8, "upper_mark_eV": -10.2}, "Bi 6p": {"electrons_per_atom": 4.6, "centre_eV": -2.03, "lower_mark_eV": -3.1, "upper_mark_eV": -1.2}, "Sb 5s": {"electrons_per_atom": 1.7, "centre_eV": -8.96, "lower_mark_eV": -9.2, "upper_mark_eV": -8.4}, "Sb 5p": {"electrons_per_atom": 4.6, "centre_eV": -2.07, "lower_mark_eV": -3.2, "upper_mark_eV": -1.4}}, "shares_within_0.3_eV_of_the_valence_band_top_percent": {"Eu 4f": 98, "Sb 5p": 1, "Sr 4d": 1}, "shares_within_0.3_eV_of_the_conduction_band_bottom_percent": {"Sr 4d": 40, "Eu 5d": 38, "Sb 5p": 3, "Sb 5s": 2, "Eu 4f": 1, "Bi 6s": 1, "Bi 6p": 1, "the rest": 14}, "shares_of_the_highest_filled_state_percent": {"Eu 4f": 89, "Sb 5p": 9, "Eu 5d": 1}, "shares_of_the_lowest_empty_state_percent": {"Sr 4d": 35, "Eu 5d": 32, "Sb 5s": 5, "Eu 4f": 3, "Bi 6s": 2, "the rest": 22}, "other_spins_edge_below_the_valence_band_top_eV": 0.77, "other_spins_edge_above_the_conduction_band_bottom_eV": 0.25, "top_and_bottom_have_opposite_spins": false}, "structure": {"cell": {"a": 4.853, "b": 14.169, "c": 8.234}, "sites": [["Na", "2a", 0, 0, 0], ["Na", "4d", 0, 0.1221, 0.366], ["Sr", "4e", 0.5, 0.2112, 0.0313], ["Eu", "2b", 0.5, 0, 0.6628], ["Bi", "2b", 0.5, 0, 0.2476], ["Sb", "4d", 0, 0.1647, 0.7422]], "relaxed_in": "r²SCAN+rVV10", "starting_structure": "a calculated one from the Open Quantum Materials Database"}, "ground_state": {"method": "r²SCAN+rVV10", "program": "our DFT code", "energy_above_hull_meV_per_atom": 2, "magnetic_order": "ferromagnetic", "kind_of_order_is_decided_in_this_method": false}, "notes_on_the_results": {"notes": ["Part of Eu 5d lies far down, among the s bands, which pull its lower mark down to −9.0 eV, and can pull its centre too, which comes out at −2.88 eV, so neither is given as a value.", "The remaining notes are on the crystal's structure and ground state.", "The magnetic order is undecided, since the lowest states are too close to rank with confidence.", "The gap depends on the order: in r²SCAN+rVV10 and on the same k-points, another state, with opposed spins and no net moment, has a gap that is 0.11 eV wider."]}, "run_times": {"this_property": ["Our DFT code, r²SCAN+rVV10 single point with density of states, 2 runs (9 atoms, 96 k-points, 768-point k-mesh for the density of states, spin-polarised): 61 to 76 s each on 16 vCPUs (AMD EPYC).", "Of these, the runs added for the analysis of the shells (methods run: r²SCAN+rVV10) used 16 vCPU-minutes.", "Of these, the runs added for the analysis of the band edges (methods run: r²SCAN+rVV10) used 20 vCPU-minutes.", "A calculation may also rest on runs that weren't added for it."]}}